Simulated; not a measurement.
{"formula": "AgZrO(AsO4)", "space_group": "C2/c", "property": "band gap under pressure", "method": {"name": "r²SCAN, from cells of slightly less and more volume with the shape and atoms relaxed, at 0 K", "program": "dft", "known_error": "In our tests of r²SCAN on nine mostly stiff crystals without moments, the gap's dE/d ln V was on average 1.0 eV from the measured one and its dE/dP 7 meV per GPa, though a soft crystal's error per GPa can be many times that."}, "notes": ["The remaining notes are on the crystal's structure and ground state.", "r²SCAN puts Cu's and Ag's filled d levels too high, so such a compound's gap is typically 0.8 to 1.5 eV too narrow, and can close."], "caution": "Some of these results are doubtful; see the notes after them.", "structure": {"cell": {"a": 7.191, "b": 9.022, "c": 7.657, "beta": 115.51}, "sites": [["Ag", "4e", 0, 0.3226, 0.25], ["Zr", "4a", 0, 0, 0], ["As", "4e", 0, 0.6751, 0.25], ["O", "4e", 0, 0.0717, 0.25], ["O", "8f", 0.0878, 0.2182, 0.6205], ["O", "8f", 0.1844, 0.4393, 0.9018]], "relaxed_in": "r²SCAN", "starting_structure": "a calculated one from the Alexandria database"}, "values": {"gap_slope_with_pressure_meV_per_GPa": -38.9, "gap_slope_with_log_volume_eV": 2.57, "least_direct_gap_slope_with_log_volume_eV": 2.57, "hydrostatic_bulk_modulus_GPa": 66.0}, "ground_state": {"method": "r²SCAN", "program": "dft", "energy_above_hull_meV_per_atom": 27, "band_gap_eV": 2.61, "magnetic_order": "none"}, "notes_on_the_results": {"notes": ["With 2% less and more volume (steps of 0.02 in ln V), and the shape and atoms relaxed, the pressure changes by +1.38 and −1.26 GPa, which is a bulk modulus of 66.0 GPa. Each 1% of volume changes a by 0.85%, b by −0.05% and c by 0.40%, and the angles too.", "The r²SCAN gap changes by −52 meV when squeezed and by +50 meV when stretched, so dE/d ln V is 2.57 eV and dE/dP is −38.9 meV per GPa.", "The gap stays direct, so the least direct gap has nearly the same slope.", "Its elastic constants didn't settle whether the structure is mechanically stable, and these results are for it with its symmetry kept."]}, "run_times": {"this_property": ["r²SCAN relaxation in a fixed cell, 7 runs (16 atoms, 175 k-points): from 12 s (2 steps) to 24 s (5 steps) on 16 vCPUs (AMD EPYC), summing to 2.1 min.", "r²SCAN single point with band energies, 3 runs (16 atoms, 45 k-points): from 7 s to 8 s (both of those: bands at 59 k-points) on 16 vCPUs (AMD EPYC), summing to 23 s.", "Together these used 39 vCPU-minutes."]}}